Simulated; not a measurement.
{"formula": "CdHf(PO4)2", "space_group": "C2/m", "property": "refractive index and optical absorption", "method": {"name": "r²SCAN by independent particles, moved to HSE06's gap, without excitons, local fields, phonons or spin–orbit coupling", "program": "dft", "known_error": "In our tests on 54 crystals with direct gaps over 1.2 eV, it missed the refractive index measured below the gap by 3% on average, while Abbe numbers were about a quarter too high, and absorption near the edge was often only half the measured."}, "notes": ["The remaining notes are on the crystal's structure and ground state.", "The gap in r²SCAN is typically 20 to 30% too narrow, by our tests."], "structure": {"cell": {"a": 8.255, "b": 5.374, "c": 7.025, "beta": 93.1}, "sites": [["Cd", "2a", 0, 0, 0], ["Hf", "2c", 0, 0, 0.5], ["P", "4i", 0.3458, 0, 0.2614], ["O", "4i", 0.2343, 0, 0.4292], ["O", "4i", 0.2565, 0, 0.0694], ["O", "8j", 0.044, 0.2648, 0.7162]], "relaxed_in": "r²SCAN", "starting_structure": "a calculated one from the Alexandria database"}, "values": {"refractive_index_at_long_wavelengths": 1.72, "electronic_permittivity": 2.95, "refractive_index_at_589_nm": 1.73, "refractive_index_at_589_nm_by_polarisation": {"along b": 1.7, "at 33° from c": 1.74, "at 30° from a": 1.76}, "birefringence_at_long_wavelengths": 0.053, "birefringence_at_589_nm": 0.056, "abbe_number": 58, "onset_of_direct_absorption_at_1_per_μm_eV": 6.32, "onset_above_band_gap_eV": 0.71, "onset_of_direct_absorption_at_10_per_μm_eV": 6.96, "direct_absorption_at_589_nm_per_μm": 0, "efficiency_of_an_ideal_solar_cell_0.5_μm_thick_by_direct_absorption_percent": 0.0}, "ground_state": {"method": "r²SCAN", "program": "dft", "energy_above_hull_meV_per_atom": 27, "magnetic_order": "none"}, "notes_on_the_results": {"notes": ["Every transition is moved up by 1.23 eV, which makes the least direct gap 5.85 eV, as in HSE06. The band gap in HSE06 is 5.62 eV, and without phonons nothing is absorbed between the two.", "The transition across r²SCAN's least direct gap, at Γ, is weak: its Kane energy 2|p|²/m is 0.24 eV, as a mean over polarisations. The first transition at that point whose mean Kane energy is 1 eV or more lies 1.56 eV higher.", "Direct absorption that is under 1 per μm, but can still matter in a thick piece, begins at the least direct gap of 5.85 eV.", "Some polarisation reaches 1 per μm at 5.96 eV, and at 6.73 eV all of them do, a spread of 0.77 eV. The first polarisation lies along b and the last at 10° from a, 90° apart.", "Up to 13 eV, the mean ε₂, smoothed by 0.1 eV, has a peak of 3.5 at 8.1 eV.", "The onsets share the error of HSE06's gap. In our tests on crystals other than halides to which it gave 4 to 6 eV, HSE06 missed 14 measured band gaps by 0.4 eV on average, nearly always too narrow, and 28 edges of absorption by as much, either way."]}, "run_times": {"this_property": ["HSE06 single point with band energies (12 atoms, 36 k-points, bands at 3 k-points): 12 s on 16 vCPUs (Intel Xeon).", "r²SCAN single point with independent-particle optics (12 atoms, 120 k-points, 60-point k-mesh for the optics, 92 bands, k·p interpolation between the k-points): 22 s on 4 vCPUs (AMD EPYC).", "r²SCAN single point with independent-particle optics (12 atoms, 120 k-points, 1 k-point for the optics, 28 empty bands): 11 s on 4 vCPUs (AMD EPYC).", "Together these used 5.4 vCPU-minutes."]}}